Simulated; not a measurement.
{"formula": "HoMnO3", "space_group": "P6_3cm", "property": "band gap and magnetic moments under pressure", "method": {"name": "r²SCAN+U (U = 1.7 eV on Mn), from cells of slightly less and more volume with the shape and atoms relaxed, at 0 K", "program": "our DFT code", "known_error": "In our tests of r²SCAN on nine mostly stiff crystals without moments, the gap's dE/d ln V was on average 1.0 eV from the measured one and its dE/dP 7 meV per GPa, though a soft crystal's error per GPa can be many times that, and those tests say nothing of a magnet's slopes; none of those tests used our PAW files with 4f in the core."}, "notes": ["With 4f held in the core, the band edges are those of the other electrons, and the real crystal may have a 4f level between them.", "The remaining notes are on the crystal's structure and ground state.", "Ho is calculated as trivalent, with its 4f electrons held in the core, so their moment and levels are left out. Its PAW file is pslibrary's, regenerated with an added f projector that was set by agreement with VASP.", "In our tests on oxides, the gap in r²SCAN with a U missed measured ones by 0.5 eV on average, and was about as often too wide as too narrow.", "r²SCAN+U can choose the wrong magnetic order, or give one to a crystal that really has none."], "caution": "The crystal's structure or ground state is in some doubt; see the notes after the results.", "structure": {"cell": {"a": 6.103, "c": 11.412}, "sites": [["Ho", "2a", 0, 0, 0], ["Ho", "4b", "1/3", "2/3", 0.0455], ["Mn", "6c", 0.3336, 0, 0.2759], ["O", "2a", 0, 0, 0.3001], ["O", "4b", "1/3", "2/3", 0.2553], ["O", "6c", 0.3054, 0, 0.1122], ["O", "6c", 0.3606, 0, 0.4394]], "relaxed_in": "r²SCAN+U (U = 1.7 eV on Mn)", "starting_structure": "a measured one from the Crystallography Open Database"}, "values": {"gap_slope_with_pressure_meV_per_GPa": 10.6, "gap_slope_with_log_volume_eV": -1.8, "least_direct_gap_slope_with_log_volume_eV": -1.8, "log_moment_slope_with_log_volume": 0.3, "hydrostatic_bulk_modulus_GPa": 169}, "ground_state": {"method": "r²SCAN+U", "program": "our DFT code", "energy_above_hull_meV_per_atom": 0, "band_gap_eV": 1.32, "magnetic_order_without_4f_moments": "ferrimagnetic", "kind_of_order_is_decided_in_this_method": false}, "notes_on_the_results": {"notes": ["With 2% less and more volume (steps of 0.02 in ln V), and the shape and atoms relaxed, in the same magnetic order, the pressure changes by +3.52 and −3.24 GPa, which is a bulk modulus of 169 GPa. Each 1% of volume changes a by 0.41% and c by 0.18%.", "The r²SCAN+U gap changes by +36 meV when squeezed and by −36 meV when stretched, so dE/d ln V is −1.80 eV and dE/dP is 10.6 meV per GPa.", "The gap stays direct, so the least direct gap has nearly the same slope.", "The integral of the spin density's size, which is 0.82 μB per atom, changes by −0.59% when squeezed and by +0.60% when stretched, so d ln m/d ln V is 0.30. The net moment doesn't change.", "The remaining notes are on the crystal's structure and ground state.", "The magnetic order is undecided, since the lowest states are too close to rank with confidence.", "The gap depends on the order: in r²SCAN+U and on the same k-points, another state, with opposed spins and no net moment, has a gap that is 0.06 eV wider."]}, "run_times": {"this_property": ["Our DFT code, r²SCAN+U relaxation in a fixed cell, 6 runs (30 atoms, 108 k-points, spin-polarised): from 59 s (2 steps) to 4.1 min (5 steps) on 16 vCPUs (Intel Xeon), summing to 14 min.", "Our DFT code, r²SCAN+U single point with band energies, 3 runs (30 atoms, 108 k-points, spin-polarised): from 80 s to 1.9 min (both of those: bands at 53 k-points) on 16 vCPUs (Intel Xeon), summing to 4.9 min.", "Together these used 5.1 vCPU-hours."]}}